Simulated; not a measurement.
{"formula": "Ni2CoMn3(PO4)6", "space_group": "P1", "property": "effective masses", "method": {"name": "r²SCAN+U without spin–orbit coupling or phonons, as the bare bands' conductivity masses, averaged over each edge's carriers at 300 K", "program": "The DFT code and BoltzTraP2 26.3.1"}, "notes": ["A carrier's mass is the harmonic mean over directions.", "The distance to the next band is the least at one k-point, among the states within 0.1 eV of the edge.", "A density-of-states mass is that of one band with both spins which would hold as many carriers.", "The moments are held in their order, which a real crystal may have lost at 300 K. Another order, even of nearly the same energy, can halve or double a heavy mass.", "Values are capped at 50 mₑ. A heavier mass is only rough, and the interpolation's noise can make it far too light.", "These masses can depend strongly on the U, and with the same U two codes differed by a quarter in one of our tests. Real carriers in such a crystal may hop as small polarons, which are left out.", "Coordinates of k are in the reciprocal axes of the conventional cell.", "The remaining notes are on the crystal's structure and ground state.", "In our tests on oxides, the gap in r²SCAN with a U missed measured ones by 0.5 eV on average, and was about as often too wide as too narrow.", "r²SCAN+U can choose the wrong magnetic order, or give one to a crystal that really has none.", "With a U, an order of the d orbitals can distort a crystal far more than it really does."], "caution": "Some of these results are doubtful; see the notes after them.", "values": {"electron_mass_mₑ": 8.3, "electron_masses_by_direction_mₑ": {"at 3° from [11−1]": 4.6, "at 4° from [1−11]": 7.5, "at 2° from [1−1−1]": "over 50"}, "electron_density_of_states_mass_mₑ": 4.3, "effective_density_of_conduction_states_at_300_K_per_cm3": 2.2e+20, "conduction_bottom_at": "Γ", "distance_to_the_next_conduction_band_of_its_spin_eV": 0.03, "distance_to_the_conduction_bottom_of_the_other_spin_eV": 0.35, "hole_mass_mₑ": 3.1, "hole_masses_by_direction_mₑ": {"at 9° from [1−1−1]": 1.5, "at 9° from [1−11]": 3.7, "at 2° from [11−1]": 41}, "hole_density_of_states_mass_mₑ": 3.7, "effective_density_of_valence_states_at_300_K_per_cm3": 1.8e+20, "valence_top_at": "zone-boundary point k = (0.5, 0.5, 0.5)", "distance_to_the_next_valence_band_of_its_spin_eV": 0.73, "distance_to_the_valence_top_of_the_other_spin_eV": 0.86}, "structure": {"cell": {"a": 8.248, "b": 8.295, "c": 8.396, "alpha": 60.53, "beta": 61.13, "gamma": 61.46}, "sites": [["Ni", "1a", 0, 0, 0], ["Ni", "1a", 0.4972, 0.4987, 0.5013], ["Co", "1a", 0.3549, 0.3556, 0.3614], ["Mn", "1a", 0.1351, 0.1434, 0.1457], ["Mn", "1a", 0.6388, 0.6434, 0.6418], ["Mn", "1a", 0.8564, 0.8579, 0.8614], ["P", "1a", 0.0392, 0.7524, 0.4655], ["P", "1a", 0.2487, 0.5429, 0.9585], ["P", "1a", 0.4591, 0.037, 0.7494], ["P", "1a", 0.5432, 0.9554, 0.2499], ["P", "1a", 0.7459, 0.4609, 0.0402], ["P", "1a", 0.9498, 0.2523, 0.5506], ["O", "1a", 0.0463, 0.9198, 0.2663], ["O", "1a", 0.0835, 0.7445, 0.9386], ["O", "1a", 0.1127, 0.3133, 0.5181], ["O", "1a", 0.1899, 0.379, 0.991], ["O", "1a", 0.2387, 0.5942, 0.4495], ["O", "1a", 0.2603, 0.0426, 0.9065], ["O", "1a", 0.308, 0.5128, 0.1166], ["O", "1a", 0.3823, 0.9846, 0.1919], ["O", "1a", 0.4096, 0.5656, 0.7554], ["O", "1a", 0.4504, 0.2386, 0.5897], ["O", "1a", 0.507, 0.8826, 0.6703], ["O", "1a", 0.5142, 0.1156, 0.3067], ["O", "1a", 0.5631, 0.7515, 0.4158], ["O", "1a", 0.5862, 0.4483, 0.2389], ["O", "1a", 0.6175, 0.9915, 0.8251], ["O", "1a", 0.6736, 0.5088, 0.881], ["O", "1a", 0.7465, 0.934, 0.0865], ["O", "1a", 0.747, 0.4147, 0.5741], ["O", "1a", 0.8219, 0.6175, 0.9994], ["O", "1a", 0.8807, 0.68, 0.5035], ["O", "1a", 0.9071, 0.2617, 0.0492], ["O", "1a", 0.9344, 0.0852, 0.7518], ["O", "1a", 0.9766, 0.1964, 0.3937], ["O", "1a", 0.9955, 0.8205, 0.625]], "relaxed_in": "r²SCAN+U (U = 2.4 eV on Ni, 2.3 eV on Co and 1.7 eV on Mn)", "starting_structure": "a calculated one from the Materials Project"}, "ground_state": {"method": "r²SCAN+U", "program": "dft", "energy_above_hull_meV_per_atom": 40, "magnetic_order": "ferrimagnetic", "kind_of_order_is_decided_in_this_method": false}, "notes_on_the_results": {"notes": ["Electrons, whose edge lies at Γ: 4.62 mₑ at 3° from [11−1], 7.53 at 4° from [1−11] and 74 at 2° from [1−1−1], with a harmonic mean of 8.27. Their density-of-states mass, that of one band with both spins which would hold as many carriers as all their valleys do, is 4.27 mₑ. At the edge's own wavevector, the next band of its spin lies 0.10 eV higher. Among the states within 0.1 eV of the edge, that vertical distance falls to about 0.03 eV. The other spin's edge lies about 0.35 eV higher.", "HSE06 puts the conduction bottom at zone-boundary point k = (0, 0.5, 0.5), so the electrons' masses may differ from these.", "The gap of these bands, 0.74 eV, is well under HSE06's, 2.08, but HSE06 can overstate the gaps of such compounds, so either may be the nearer.", "The remaining notes are on the crystal's structure and ground state.", "The crystal's relaxation began in space group R3 with 36 atoms in the primitive cell, and didn't keep that symmetry."], "on_the_method": {"known_error": "We have no test on magnets or on bands as narrow as its electrons' and holes', whose masses depend strongly on the functional and the U, and whose real carriers often hop as small polarons."}}, "run_times": {"this_property": ["r²SCAN+U single point with band energies, 5 runs (36 atoms, 144 k-points, spin-polarised): from 2.2 min (bands at 63 k-points) to 6.4 min (bands at 320 k-points) on 16 vCPUs (AMD EPYC), summing to 26 min.", "BoltzTraP2, band interpolation and Boltzmann transport (36 atoms, 7 bands, 591 irreducible k-points): 8 s on 4 vCPUs (Intel Xeon).", "Together these used 6.9 vCPU-hours."]}}